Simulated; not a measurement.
{"formula": "Sr2O(CN2)", "space_group": "R-3m", "property": "lattice thermal conductivity", "of": {"temperature_K": 300}, "method": {"name": "the phonons' Boltzmann equation with three-phonon, four-phonon and isotope scattering, and wave-like tunnelling between branches, on forces from r²SCAN", "program": "The DFT code, phono3py 4.13 and FourPhonon 1.3, with our own scripts for the force constants", "known_error": "In our test of r²SCAN near 300 K on 44 crystals that are bonded in three dimensions, it lay typically 13% above single crystals' measured values and 50% above polycrystals', and one in ten was off by a factor of 2."}, "notes": ["The crystal is taken as perfectly ordered, and any mixing of its elements on one kind of site, as in a solid solution, would usually lower the conductivity, and greatly if their masses differ widely.", "The conductivity is a mean over directions, for the perfect lattice as it is at 0 K, whether or not that survives to this temperature.", "The force constants were fitted to the forces in 124 randomly displaced supercells, with Born charges found by perturbation theory with r²SCAN.", "The strongest bonds set the cubic forces' share, which says little of a loosely held atom.", "The carriers' medians are weighted by the heat that each mode carries, and that of the free path needn't be the product of the other two. These medians follow whichever modes still carry the heat, so more scattering can raise them.", "Branches are counted from the lowest at each wavevector.", "The phonons' mesh has 2,025 wavevectors, and a listed mode's share of the heat is that of all its equivalent wavevectors together. The modes nearest Γ also stand for the longer waves that the mesh misses, so their shares, and those of the lowest frequencies, depend on the mesh. The four-phonon rates are sampled at random, so the lifetime and share of a mode that is scattered mostly that way can be far off.", "Tunnelling between branches is in the conductivity, and is left out of the shares of the heat and of the medians.", "Wavevectors q are in the reciprocal axes of the conventional cell.", "The remaining notes are on the crystal's structure and ground state.", "The gap in r²SCAN is typically 20 to 30% too narrow, by our tests."], "caution": "Some of these results are doubtful; see the notes after them.", "values": {"conductivity_W_per_m_K": 4.5, "conductivity_by_axis_W_per_m_K": {"a": 4.1, "b": 4.1, "c": 5.4}, "isotopically_pure_conductivity_W_per_m_K": 4.5, "conductivity_in_100_nm_grains_W_per_m_K": 3.4, "conductivity_by_axis_within_one_100_nm_grain_W_per_m_K": {"a": 3.2, "b": 3.2, "c": 3.6}, "frequency_below_which_heat_is_carried_in_100_nm_grains_cm-1": {"50%": 82, "90%": 174}, "percent_of_heat_by_the_lowest_three_branches_in_100_nm_grains": 61, "lattice_thermal_diffusivity_mm2_per_s": 2.4, "isochoric_heat_capacity_MJ_per_m3_K": 1.88, "heat_carriers": {"median_free_path_nm": 17, "median_speed_km_per_s": 2.7, "median_lifetime_ps": 6.3, "percent_of_heat_capacity_that_carries_half_the_heat": 1.6}, "frequency_below_which_heat_is_carried_cm-1": {"50%": 61, "90%": 158}, "percent_of_heat_by_frequency_cm-1": {"0 to 20": 6, "20 to 40": 26, "40 to 60": 17, "60 to 80": 12, "80 to 100": 10, "100 to 120": 11, "120 to 140": 5, "140 to 160": 3, "160 to 180": 3, "180 to 200": 2, "over 200": 5}, "percent_of_heat_by_branch": {"1": 22, "2": 25, "3": 23, "4": 11, "5": 8, "6": 6, "7 to 18": 5}, "modes_that_carry_the_most_heat": [{"branch": 3, "at": "q = (0, 0, 1/3)", "equivalent_wavevectors": 2, "frequency_cm-1": 30, "speed_km_per_s": 6.5, "lifetime_ps": 96, "percent_of_heat": 5.3}, {"branch": 3, "at": "q = (1/15, 0, 0)", "equivalent_wavevectors": 6, "frequency_cm-1": 35, "speed_km_per_s": 5.2, "lifetime_ps": 22, "percent_of_heat": 3.5}, {"branch": 1, "at": "q = (1/15, 0, 0)", "equivalent_wavevectors": 6, "frequency_cm-1": 11, "speed_km_per_s": 2.1, "lifetime_ps": 120, "percent_of_heat": 3.2}, {"branch": 2, "at": "q = (1/15, 0, 1/3)", "equivalent_wavevectors": 6, "frequency_cm-1": 24, "speed_km_per_s": 3.6, "lifetime_ps": 46, "percent_of_heat": 2.8}, {"branch": 2, "at": "q = (0, 1/15, 1/3)", "equivalent_wavevectors": 6, "frequency_cm-1": 25, "speed_km_per_s": 3.6, "lifetime_ps": 43, "percent_of_heat": 2.7}, {"branch": 1, "at": "q = (1/15, 1/15, 1/3)", "equivalent_wavevectors": 12, "frequency_cm-1": 31, "speed_km_per_s": 3.4, "lifetime_ps": 24, "percent_of_heat": 2.1}, {"branch": 3, "at": "q = (0, 1/15, 1/3)", "equivalent_wavevectors": 6, "frequency_cm-1": 41, "speed_km_per_s": 4.8, "lifetime_ps": 19, "percent_of_heat": 2.1}, {"branch": 3, "at": "q = (1/15, 0, 1/3)", "equivalent_wavevectors": 6, "frequency_cm-1": 42, "speed_km_per_s": 5.1, "lifetime_ps": 14, "percent_of_heat": 1.7}], "heat_capacity_weighted_anharmonic_linewidth_percent_of_frequency": 3.8, "cubic_forces_at_classical_thermal_displacements_percent_of_harmonic": 17, "four_phonon_percent_of_heat_carrying_phonons_scattering": 22, "tunnelling_percent_of_conductivity": 9}, "structure": {"cell": {"a": 3.806, "c": 24.217}, "sites": [["Sr", "6c", 0, 0, 0.2268], ["C", "3a", 0, 0, 0], ["O", "3b", 0, 0, 0.5], ["N", "6c", 0, 0, 0.0507]], "relaxed_in": "r²SCAN", "starting_structure": "a calculated one, made by putting other elements into a structure from the Materials Project or the Crystallography Open Database and relaxing it with the learned potential PET-OMat"}, "ground_state": {"method": "r²SCAN", "program": "dft", "energy_above_hull_meV_per_atom": 27, "magnetic_order": "none"}, "notes_on_the_results": {"notes": ["The conductivity would be 31% higher without four-phonon scattering, and 1% lower in the relaxation-time approximation.", "Our own correction for the longest sound waves, which phono3py's mesh samples poorly, gives 9% of the conductivity.", "The grains' walls are taken to scatter every phonon. The conductivity in grains includes 0.41 W/(m K) of tunnelling, which was calculated again with the walls' scattering added to the modes' widths. The values by axis within one grain include tunnelling.", "Tunnelling isn't calculated again for the mean values without four-phonon scattering and with one isotope of each element, but is held at 0.41 W/(m K).", "By the fitted force constants, the lowest optical mode at Γ is 76 cm⁻¹, moving the atoms mostly perpendicular to c, with 88% of its kinetic energy on Sr and 12% on N; and the lowest mode of the waves that double the cell, at q = (0, 0, 3/2), is 28 cm⁻¹, moving the atoms mostly perpendicular to c, with 81% of its kinetic energy on Sr and 13% on N. Under 40 cm⁻¹ the fit can be off by tens of cm⁻¹, and can hide a weak instability. A mode can be low because its atoms are heavy, so these shares needn't show which atom is held most loosely.", "A separate calculation of its harmonic spectrum, by frozen waves, found no imaginary mode at its own wavevectors."]}, "run_times": {"this_property": ["Drawing of randomly displaced supercells: 1 s on 4 vCPUs (AMD EPYC).", "r²SCAN single point, 128 runs: from 5 s (18 atoms, 2×2×2 k-mesh) to 15 s (30 atoms, 8 k-points) on 4 vCPUs (AMD EPYC), summing to 22 min.", "r²SCAN DFPT permittivity and Born charges with their ground state (6 atoms, 100 k-points, further k-points of its own for the field's response): 15 s on 4 vCPUs (AMD EPYC).", "phono3py and FourPhonon, phonon Boltzmann transport with three-phonon scattering and randomly sampled four-phonon processes, after a fit of force constants to given forces (6 atoms, 2,025 three-phonon q-points): 2.6 min on 16 vCPUs (AMD EPYC).", "Together these used 2.2 vCPU-hours."]}}